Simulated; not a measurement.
{"formula": "AgZn3GaS5", "space_group": "P1", "property": "spin–orbit splittings at the band edges", "method": {"name": "r²SCAN with spin–orbit coupling", "program": "dft", "known_error": "In our tests on 11 semiconductors with no atom heavier than tellurium, r²SCAN's split-off energies were typically 5% under the measured ones (in Carrier and Wei, arXiv:cond-mat/0403409), while its gaps are usually too narrow, and its spin splittings have had only one test against measurement (Sakano et al., arXiv:1205.3005)."}, "notes": ["The bands, and so the gap, were made self-consistent with spin–orbit coupling, with no atom moved.", "The remaining notes are on the crystal's structure and ground state.", "r²SCAN puts Cu's and Ag's filled d levels too high, so such a compound's gap is typically 0.6 to 1.1 eV too narrow, and can close."], "structure": {"cell": {"a": 6.339, "b": 6.667, "c": 10.193, "alpha": 70.97, "beta": 90, "gamma": 89.96}, "sites": [["Ag", "1a", 0, 0, 0], ["Ag", "1a", 0.4981, 0.1329, 0.4015], ["Zn", "1a", 0.0056, 0.7866, 0.407], ["Zn", "1a", 0.0064, 0.4077, 0.1982], ["Zn", "1a", 0.497, 0.3434, 0.9973], ["Zn", "1a", 0.5087, 0.9243, 0.8072], ["Zn", "1a", 0.512, 0.5241, 0.6027], ["Zn", "1a", 1.0029, 0.596, 0.8029], ["Ga", "1a", 0.0052, 0.1915, 0.6002], ["Ga", "1a", 0.5057, 0.7268, 0.2027], ["S", "1a", 0.1007, 0.1283, 0.4016], ["S", "1a", 0.1356, 0.5154, 0.6051], ["S", "1a", 0.1349, 0.3567, 1.0011], ["S", "1a", 0.1393, 0.9303, 0.784], ["S", "1a", 0.1457, 0.7206, 0.2161], ["S", "1a", 0.6025, 0.9985, 0.0085], ["S", "1a", 0.6338, 0.6, 0.7976], ["S", "1a", 0.6369, 0.7737, 0.4], ["S", "1a", 0.6377, 0.4181, 0.1877], ["S", "1a", 0.6456, 0.1926, 0.6179]], "relaxed_in": "r²SCAN", "starting_structure": "a calculated one from the Materials Project"}, "values": {"r²SCAN_gap_without_the_coupling_eV": 2.17, "r²SCAN_gap_with_the_coupling_eV": 2.17, "valence_top_at": "Γ", "conduction_bottom_at": "Γ", "valence_spin_splitting_meV": 0, "valence_spin_splitting_coefficient_α_eV_Å": "under 0.05", "conduction_spin_splitting_meV": 0, "conduction_spin_splitting_coefficient_α_eV_Å": "under 0.05"}, "ground_state": {"method": "r²SCAN", "program": "dft", "energy_above_hull_meV_per_atom": 13, "magnetic_order": "none"}, "notes_on_the_results": {"notes": ["Without the coupling, the valence edge at Γ has three levels within 127 meV. With it, the second pair of levels there lies 64 meV lower than the first, and the third 127 meV lower. The closest fit to one threefold level has a split-off energy of 4.2 meV. That doesn't count as a value, since unrelated levels can fit so small an energy by chance.", "Without the coupling, the conduction edge isn't a threefold level that lies clear of the other bands, so it gets no split-off energy.", "Spins at the valence edge: the band's two branches lie within 1 meV of each other. Near Γ they have no splitting that is linear in k, or one with a coefficient under 0.05 eV Å.", "Spins at the conduction edge: the band's two branches lie within 1 meV of each other. Near Γ they have no splitting that is linear in k, or one with a coefficient under 0.05 eV Å."]}, "run_times": {"this_property": ["r²SCAN+SOC single point with band energies (20 atoms, 24 k-points, with a search for the band edges over many further k-points): 2.1 min on 16 vCPUs (AMD EPYC)."]}}